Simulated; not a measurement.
{"formula": "YMg2Ga2", "space_group": "I4/mmm", "property": "optical response and colour of a metal", "method": {"name": "r²SCAN", "program": "dft", "known_error": "In our tests on 21 metals, its reflectance near 633 nm missed the measured one by 4 percentage points in the median, but by 19 to 28 in copper, TiN and AuAl₂, and in an earlier test by 38 in VN."}, "notes": ["The spectrum is that of independent particles, without local fields or spin–orbit coupling. The free electrons' damping isn't calculated, but taken as 0.1 eV. The transitions between bands are smeared by 0.1 eV, and their lifetimes, which would smooth peaks and dips, are left out.", "A reflectance is a flat surface's at normal incidence, and the colour is that of its mirror reflection in daylight. They and ε are means over polarisations. The film is free-standing and has that mean ε, and the sunlight is AM1.5G. The sphere is far smaller than the wavelength, and a value for a range is a mean over photon energy. The dip is the lowest clear local minimum from 390 to 750 nm, and its place is only rough.", "The lowest plasmon is taken as the first energy at which ε₁ rises through zero with an ε₂ under 2, or under 5 if that zero is sharp. The strongest peak of energy loss can lie far higher. Over 8 eV ε₁ often grazes zero, so the plasmon can be many eV wide, and another zero could have counted. Its energy hasn't been tested against measurement."], "structure": {"cell": {"a": 4.25, "c": 11.709}, "sites": [["Y", "2a", 0, 0, 0], ["Mg", "4d", 0, 0.5, 0.25], ["Ga", "4e", 0, 0, 0.3973]], "relaxed_in": "r²SCAN", "starting_structure": "a calculated one from the Alexandria database"}, "values": {"unscreened_plasma_energy_of_free_electrons_eV": 4.4, "least_unscreened_plasma_energy_over_polarisations_eV": 4.1, "polarisation_of_plasmon_and_onset": "none, as they are those of the mean ε", "lowest_plasmon_eV": 13.15, "interband_onset_eV": null, "reflectance_percent": {"450 nm": 48, "550 nm": 57, "633 nm": 63, "650 nm": 64}, "permittivity_at_633_nm": {"ε1": -8.7, "ε2": 18}, "dip_in_reflectance": {"wavelength_nm": 420, "reflectance_percent": 46}, "interband_ε2": {"0.5 eV": 58, "0.75 eV": 50, "1 eV": 35, "1.25 eV": 34, "1.5 eV": 32, "2 eV": 17, "3 eV": 12, "5 eV": 6.9}, "plasmonic_quality_−ε1/ε2_at_633_nm": 0.49, "colour_CIELAB": {"L*": 81, "a*": 1, "b*": 9, "C*": 9}, "sunlight_absorbed_by_an_opaque_piece_percent": 38, "daylight_through_a_10_nm_film_percent": 29, "width_of_hyperbolic_range_eV": 0.0, "absorption_of_a_small_sphere_in_water_um2_per_um3": {"400 to 700 nm": 19, "700 to 1350 nm": 4.4}, "mean_interband_ε2_from_800_to_2500_nm": 41}, "ground_state": {"method": "r²SCAN", "program": "dft", "energy_above_hull_meV_per_atom": 15, "magnetic_order": "none"}, "notes_on_the_results": {"notes": ["The free electrons' plasma energy is 4.40 eV (4.5 across c and 4.1 along c). With the transitions between bands, the lowest plasmon lies at 13.15 eV, where the mean ε₁ rises through zero and ε₂, with the free electrons' part, is 0.15.", "Up to 8 eV, the mean ε₂ of the transitions between bands has a local peak of 61 at 0.6 eV. It is already over 1 at 0.3 eV, the lowest energy that is looked at, so no onset is given. A clear window, in which it stays under 1 just above the plasmon, is looked for only where the plasmon lies under 5 eV.", "The absorption of a small sphere of it in water has no strong, clear peak between 0.5 and 5 eV, but rises to 67 μm² per μm³ by 5 eV. The sphere's plasmon needs ε₁ near −3.5 and a small ε₂.", "From 1.18 eV to 1.39 eV, ε₁ is negative for one polarisation and positive for another, and that is the widest of several such stretches. But to count as hyperbolic it has to be larger in size than ε₂ in both, and no such range is 0.05 eV wide. Within that stretch it comes nearest at 1.28 eV, where ε is −6.4 + 35i across c and 5.1 + 35i along c."]}, "run_times": {"this_property": ["r²SCAN single point with independent-particle optics (5 atoms, 576 k-points, 66 bands, k·p interpolation between the k-points): 33 s on 4 vCPUs (AMD EPYC)."]}}